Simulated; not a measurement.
{"formula": "BaMn2TiSi2O10", "space_group": "P2_1/m", "property": "magnetic ordering temperature, exchange couplings and magnons", "method": {"name": "r²SCAN+U (U = 1.7 eV on Mn and 1.4 eV on Ti) fit to collinear orders' energies, with a classical Monte Carlo", "program": "The DFT code and UppASD 6.0.2", "known_error": "On oxides and fluorides with a U it was mostly too low, and came within a quarter of the measured ordering temperature for 7 of 9 in our first test but only 1 of 11 in a second, where it gave 0.1 to 2 times the measured one, and it was far too high for a ferromagnetic iodide."}, "notes": ["These values belong to the calculated collinear order, which may well not be the real one, and another order would have others.", "The couplings are from the energies of collinear orders, with the relaxed crystal held. 15 runs were made, in cells of up to 64 atoms. The k-meshes have 24 to 48 points.", "The Curie–Weiss temperature is much rougher than an ordering temperature, and can have the wrong sign where couplings compete.", "A coupling's neighbours are the number of such pairs that an atom of its first site has, on average.", "With the same couplings, quantum spins S would have mean-field and Curie–Weiss temperatures (S + 1)/S times as large as these classical ones.", "With a U the couplings and magnons may still be too strong. Classical spins order too low, which can hide that in the temperature.", "An element's sites are numbered as they come in the structure.", "The remaining notes are on the crystal's structure and ground state.", "In our tests on oxides, the gap in r²SCAN with a U missed measured ones by 0.5 eV on average, and was about as often too wide as too narrow.", "r²SCAN+U can choose the wrong magnetic order, or give one to a crystal that really has none."], "caution": "Some of these results are doubtful; see the notes after them.", "structure": {"cell": {"a": 5.32, "b": 6.832, "c": 11.182, "beta": 94.9}, "sites": [["Ba", "2e", 0.2679, 0.25, 0.4333], ["Mn", "2a", 0, 0, 0], ["Mn", "2e", 0.4956, 0.25, 1.0004], ["Ti", "2e", 0.7765, 0.25, 0.6672], ["Si", "4f", 0.2932, 0.5194, 0.7541], ["O", "2e", 0.1872, 0.25, 0.0692], ["O", "2e", 0.6832, 0.25, 0.2644], ["O", "2e", 0.7973, 0.25, 0.5156], ["O", "2e", 0.8044, 0.25, 0.9321], ["O", "4f", 0.0087, 0.0424, 0.7125], ["O", "4f", 0.3511, 0.0136, 0.899], ["O", "4f", 0.5009, 0.5632, 0.3298]], "relaxed_in": "r²SCAN+U (U = 1.7 eV on Mn and 1.4 eV on Ti)", "starting_structure": "a calculated one from the Alexandria database"}, "values": {"curie_temperature_K": 187, "mean_field_temperature_K": 434, "curie_weiss_temperature_K": 433, "model_keeps_the_order": true, "magnon_bandwidth_meV": 107, "mean_spins_with_what_they_induce_μB": {"Mn1": 4.0, "Mn2": 4.0}, "chief_couplings": [{"pair": "Mn1–Mn2", "distance_Å": 3.14, "neighbours": 2, "J_meV": 29.0}, {"pair": "Mn1–Mn2", "distance_Å": 3.18, "neighbours": 2, "J_meV": 24.7}, {"pair": "Mn1–Mn1", "distance_Å": 3.42, "neighbours": 2, "J_meV": -0.39}, {"pair": "Mn1–Mn1", "distance_Å": 5.32, "neighbours": 2, "J_meV": -1.9}, {"pair": "Mn2–Mn2", "distance_Å": 3.42, "neighbours": 2, "J_meV": 2.9}, {"pair": "Mn2–Mn2", "distance_Å": 5.32, "neighbours": 2, "J_meV": 3.8}]}, "ground_state": {"method": "r²SCAN+U", "program": "dft", "energy_above_hull_meV_per_atom": 87, "magnetic_order": "ferromagnetic", "kind_of_order_is_decided_in_this_method": false}, "notes_on_the_results": {"notes": ["They are fitted to E = −Σ J e·e over pairs of unit vectors, so a positive J favours parallel spins. There are 8 couplings, out to 11.2 Å, which take in those of longer bonds. Of the couplings, 2 are too small to tell from none, and taken as none. The fit has no separate term for 6 bonds within that reach, the shortest at 5.78 Å, so their couplings are either missing or taken in by others. The fit misses the energies by 0.22 meV per spin, where those energies span 110 meV per spin.", "All of one atom's couplings add up to: Mn1 +103, Mn2 +121 meV.", "In the model this order is stable against every small turn, so no spiral, canting or other order lies lower.", "In one direction its order has next to no stiffness, since its layers or chains are hardly coupled or since couplings cancel, and a lone layer or chain of such spins never quite orders. So the Monte Carlo's figure is only an estimate: the temperature at which the order spreads across the finite sample that was simulated, or across one of its layers. Whether and where the real crystal orders would depend on its anisotropy and on quantum fluctuations, which are left out.", "The magnons are from linear spin-wave theory without anisotropy, and some spins twist almost freely, at least in one direction, so no stiffness is given for the long waves.", "The remaining notes are on the crystal's structure and ground state.", "The magnetic order is undecided, since the lowest states are too close to rank with confidence."]}, "run_times": {"this_property": ["r²SCAN+U single point, 15 runs (spin-polarised): from 22 s (32 atoms, 48 k-points) to 1.9 min (64 atoms, 30 k-points) on 16 vCPUs (AMD EPYC), summing to 13 min.", "UppASD, classical Heisenberg Monte Carlo temperature scan with the model's ground state and spin waves (4 spins and 16 couplings per cell, supercells of some thousands of spins): 25 s on 16 vCPUs (AMD EPYC).", "Together these used 3.5 vCPU-hours."]}}